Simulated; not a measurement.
{"material": "amorphous SiO₂/largely crystalline HfO₂ with an oxide layer of 50% Ba and 50% Rb", "family": "dipole layers between amorphous silica and largely crystalline hafnia", "design": {"dopant": "Ba", "codopant": "Rb", "share": 50}, "added_cations_1e14_per_cm2": {"Ba": 3.63, "Rb": 3.63}, "method": "Learned potentials made this structure. NEP89 quenched the two films, and PET-MAD relaxed them, and then, with every mass set to 25 u, melted the middle of the stack at 5000 K, held it at 3200 K for 4.5 ps, cooled it to 1400 K in 9 ps and then to 100 K, and relaxed it. r²SCAN at 500 eV (PAW, Γ point, dipole correction) then relaxed it for up to 12 steps, towards 0.12 eV/Å. Atoms tagged 0 stayed where the potentials put them, and those tagged 2 moved as one body. The undoped stacks' and crystalline oxides' values were calculated beforehand in the DFT code, with the same PAW files. A threshold shift is the vacuum step of a blank, which is the same stack with a layer of HfO₂, less this stack's.", "check_against_measurements": "This method missed its check: for six elements, differences between mean shifts were 0.32 V off, where 0.25 was allowed and predicting no change gives 0.44. That supports a large change's direction, and not its size. The other quantities are unchecked. No measured shift was compared for Ba. No measured shift was compared for Rb.", "limits": "There is no silicon channel, gate metal or fixed charge, and the layer was put at the interface by hand. The potentials have no explicit long-range electrostatics. PET-MAD's energies favour large dipoles more than r²SCAN's do, so it probably exaggerates differences between layers. The slab's free faces can set its gap. The melt's height is fixed by an assumed volume for each oxide, which the added thickness mostly repeats.", "note": "This is one small glass. Its step scatters from glass to glass by 0.6 to 1.2 V, depending on the layer, so only the mean of many is a prediction. A state's shares are as the DFT code divides it among the atoms, and another division would give other shares.", "zero_of_the_shifts": "The blank only adds HfO₂ to HfO₂, which should shift nothing, yet its vacuum step lies 0.26 ± 0.05 V from that of the stack with no layer, for an unknown cause. So the zero of these shifts is unsure by about that much, and those from the blank were mostly more negative than the measured ones.", "threshold_shift_of_all_cells_V": {"mean": -1.64, "standard_error": 0.106, "cells": 126, "mean_from_the_stack_with_no_layer": -1.378}, "r2SCAN": {"vacuum_step_hafnia_less_silica_eV": -0.183, "slab_gap_eV": 4.123, "highest_filled_state_shares": {"O": 0.92, "Si": 0.03, "Hf": 0.0, "Rb": 0.0, "Ba": 0.05}, "lowest_empty_state_shares": {"O": 0.67, "Si": 0.25, "Hf": 0.02, "Rb": 0.04, "Ba": 0.02}, "threshold_shift_V": -0.785, "largest_force_left_eV_per_angstrom": 0.064, "dopants": {"Ba": {"effective_coordination_number": 5.41, "oxygen_bond_angstrom": 2.673, "share_of_its_oxygens_on_Si": 0.67, "share_of_its_oxygens_on_Hf": 0.39}, "Rb": {"effective_coordination_number": 5.83, "oxygen_bond_angstrom": 2.93, "share_of_its_oxygens_on_Si": 0.75, "share_of_its_oxygens_on_Hf": 0.33}}, "Si_O_Si_bridges": 43, "oxygens_on_one_Si": 10, "O_O_bonds": 0}, "structure_from_the_learned_potentials": {"cell_angstrom": [10.5, 10.5, 30.0], "elements": "O O O Si O O Si O O Si Si Si O O Si Si O Si O Si O Si Si Si O O Si O Si O O O Si Si O O Si O O Si O O Si O O O O O O O O O O Si O Si Si O O Si O O O O O O O O Si O O O O Hf Hf O O O O O O O O Hf Hf O O Hf O O O Hf O O O O Hf Hf O O O O Hf O Hf O O O Hf O Hf Hf O O O O O Hf Hf Hf O O O Hf Hf O O Hf O Hf O O O Hf O Hf O O O O Hf O Hf O O Rb O Ba Rb O Rb Rb O O Ba Ba O Ba", "tags": "01101111001111000100001000001101110101111011110100001100111001111000101021211221222121121211111111222211122221221211122112212211122222112112221111111111111111", "positions_angstrom": [[9.99, 1.163, 5.581], [1.374, 1.619, 16.768], [6.214, 9.706, 11.219], [6.334, 0.602, 7.371], [8.381, 8.354, 11.278], [9.058, 1.586, 10.957], [10.306, 5.056, 14.357], [4.129, 10.197, 14.096], [8.33, 4.993, 8.074], [7.31, 4.896, 9.338], [1.133, 2.789, 9.074], [3.628, 7.724, 9.47], [0.703, 3.709, 10.382], [1.955, 1.425, 9.663], [10.016, 8.405, 7.962], [2.273, 7.023, 7.191], [2.165, 5.665, 6.293], [5.669, 6.382, 11.318], [5.89, 4.426, 8.657], [10.462, 2.546, 6.37], [2.137, 4.033, 8.362], [7.879, 7.685, 6.148], [1.327, 7.184, 12.868], [8.198, 4.75, 6.457], [9.816, 9.944, 7.461], [5.176, 10.099, 6.819], [4.969, 8.501, 7.041], [7.59, 0.715, 6.352], [0.748, 0.262, 16.014], [6.794, 6.248, 10.108], [8.616, 7.689, 7.585], [2.499, 8.206, 13.323], [0.35, 4.952, 11.389], [2.737, 9.85, 13.484], [2.608, 6.528, 8.716], [7.873, 3.91, 10.468], [9.007, 10.452, 6.136], [1.65, 5.914, 11.844], [0.278, 8.154, 12.071], [6.053, 0.36, 10.124], [7.549, 2.599, 12.919], [3.49, 7.952, 6.596], [7.104, 8.772, 12.211], [9.809, 6.049, 10.755], [6.27, 7.398, 12.462], [7.588, 9.495, 13.53], [8.546, 9.016, 5.384], [10.321, 4.372, 12.803], [6.987, 0.029, 8.736], [0.841, 7.789, 7.24], [8.214, 6.169, 5.614], [1.482, 3.083, 6.01], [4.263, 7.05, 10.767], [7.802, 2.482, 11.324], [6.249, 7.796, 6.303], [5.566, 3.624, 7.258], [9.757, 7.676, 10.883], [5.324, 5.024, 12.033], [2.481, 0.077, 11.945], [2.477, 4.132, 6.778], [10.492, 2.224, 7.953], [8.82, 5.269, 14.903], [4.4, 0.525, 9.941], [2.709, 9.086, 9.757], [0.579, 6.544, 14.153], [5.664, 2.043, 7.571], [4.088, 3.887, 6.63], [4.992, 8.235, 8.63], [2.862, 0.136, 10.322], [6.736, 4.058, 6.21], [10.283, 8.347, 9.532], [9.41, 3.754, 6.027], [3.681, 0.373, 22.602], [9.154, 0.233, 20.449], [2.268, 5.63, 23.087], [8.081, 7.386, 18.731], [5.572, 4.208, 19.571], [8.889, 2.131, 24.567], [8.891, 9.127, 24.568], [2.815, 4.12, 18.459], [1.153, 0.38, 22.802], [6.404, 3.881, 22.802], [0.831, 9.131, 24.614], [4.822, 3.524, 17.359], [10.185, 0.379, 24.194], [0.272, 0.832, 19.434], [2.459, 9.361, 20.884], [2.269, 9.13, 23.087], [4.088, 2.143, 18.861], [8.89, 5.631, 24.569], [10.218, 8.93, 20.213], [9.13, 4.082, 20.371], [8.219, 4.385, 18.704], [6.445, 2.35, 17.586], [7.729, 5.665, 20.919], [7.88, 0.32, 18.955], [1.51, 5.462, 19.34], [6.394, 1.747, 19.476], [8.932, 7.374, 22.61], [3.639, 9.128, 24.56], [8.933, 0.375, 22.611], [0.831, 2.131, 24.615], [6.626, 8.974, 18.776], [5.475, 7.378, 19.092], [1.363, 9.221, 19.072], [6.405, 0.382, 22.802], [3.68, 3.877, 22.604], [1.152, 3.88, 22.799], [4.933, 7.38, 24.189], [5.802, 5.263, 17.084], [7.521, 9.131, 23.095], [2.267, 2.131, 23.087], [7.78, 9.085, 20.95], [6.079, 2.13, 24.615], [1.709, 7.28, 18.629], [0.336, 3.59, 19.216], [8.09, 2.19, 20.757], [4.932, 0.379, 24.187], [10.185, 3.879, 24.193], [1.807, 2.065, 18.682], [5.465, 10.399, 19.678], [1.154, 7.379, 22.801], [6.406, 7.381, 22.804], [3.93, 3.637, 20.52], [4.933, 3.88, 24.188], [6.079, 5.629, 24.616], [10.305, 5.828, 20.423], [6.618, 5.777, 18.838], [4.677, 3.034, 15.534], [7.519, 2.131, 23.094], [3.638, 2.128, 24.558], [3.64, 5.631, 24.559], [0.832, 5.629, 24.614], [10.185, 7.379, 24.193], [0.896, 9.501, 17.027], [8.959, 7.38, 20.543], [3.682, 7.376, 22.602], [6.336, 9.235, 16.932], [2.636, 5.315, 20.897], [8.93, 3.878, 22.611], [7.52, 5.631, 23.096], [6.079, 9.132, 24.615], [3.737, 0.439, 20.5], [9.748, 0.626, 15.569], [1.531, 10.442, 14.498], [3.853, 7.864, 16.547], [2.442, 2.138, 20.84], [9.299, 3.036, 16.705], [2.504, 2.775, 14.078], [0.629, 4.127, 15.342], [4.023, 3.444, 10.507], [8.867, 8.047, 15.861], [6.409, 1.83, 10.653], [2.698, 0.169, 18.735], [6.194, 0.605, 15.164], [6.48, 4.607, 14.169], [5.148, 2.066, 21.104], [9.734, 0.37, 12.882]]}, "structure_after_r2SCAN": {"cell_angstrom": [10.5, 10.5, 30.0], "elements": "O O O Si O O Si O O Si Si Si O O Si Si O Si O Si O Si Si Si O O Si O Si O O O Si Si O O Si O O Si O O Si O O O O O O O O O O Si O Si Si O O Si O O O O O O O O Si O O O O Hf Hf O O O O O O O O Hf Hf O O Hf O O O Hf O O O O Hf Hf O O O O Hf O Hf O O O Hf O Hf Hf O O O O O Hf Hf Hf O O O Hf Hf O O Hf O Hf O O O Hf O Hf O O O O Hf O Hf O O Rb O Ba Rb O Rb Rb O O Ba Ba O Ba", "tags": "01101111001111000100001000001101110101111011110100001100111001111000101021211221222121121211111111222211122221221211122112212211122222112112221111111111111111", "positions_angstrom": [[9.99, 1.163, 5.581], [1.814, 1.494, 16.331], [6.324, 9.568, 11.121], [6.334, 0.602, 7.371], [8.472, 8.119, 11.226], [9.165, 1.521, 10.679], [10.817, 5.091, 14.338], [4.489, 10.183, 13.694], [8.33, 4.993, 8.074], [7.31, 4.896, 9.338], [1.177, 2.748, 9.031], [3.644, 7.7, 9.452], [0.822, 3.587, 10.393], [2.053, 1.385, 9.483], [10.016, 8.405, 7.962], [2.273, 7.023, 7.191], [2.165, 5.665, 6.293], [5.675, 6.367, 11.329], [5.89, 4.426, 8.657], [10.462, 2.546, 6.37], [2.137, 4.033, 8.362], [7.879, 7.685, 6.148], [1.653, 7.16, 12.66], [8.198, 4.75, 6.457], [9.816, 9.944, 7.461], [5.176, 10.099, 6.819], [4.969, 8.501, 7.041], [7.59, 0.715, 6.352], [1.145, 0.133, 15.674], [6.804, 6.23, 10.116], [8.616, 7.689, 7.585], [2.853, 8.195, 12.932], [0.59, 4.89, 11.346], [3.066, 9.821, 13.179], [2.608, 6.528, 8.716], [7.87, 3.869, 10.44], [9.007, 10.452, 6.136], [1.892, 5.898, 11.614], [0.437, 8.056, 12.004], [6.123, 0.296, 10.13], [7.927, 2.486, 12.831], [3.49, 7.952, 6.596], [7.24, 8.682, 12.128], [9.967, 5.922, 10.74], [6.341, 7.361, 12.468], [7.864, 9.472, 13.337], [8.546, 9.016, 5.384], [10.759, 4.324, 12.818], [6.987, 0.029, 8.736], [0.841, 7.789, 7.24], [8.214, 6.169, 5.614], [1.482, 3.083, 6.01], [4.303, 7.065, 10.752], [7.958, 2.395, 11.216], [6.249, 7.796, 6.303], [5.566, 3.624, 7.258], [9.889, 7.547, 10.856], [5.329, 5.01, 12.038], [2.62, 0.125, 11.749], [2.477, 4.132, 6.778], [10.492, 2.224, 7.953], [9.315, 5.306, 14.812], [4.503, 0.476, 9.832], [2.73, 9.073, 9.646], [1.102, 6.541, 14.04], [5.664, 2.043, 7.571], [4.088, 3.887, 6.63], [4.992, 8.235, 8.63], [2.952, 0.124, 10.147], [6.736, 4.058, 6.21], [10.335, 8.296, 9.516], [9.41, 3.754, 6.027], [4.359, 0.253, 22.07], [9.773, 0.123, 19.925], [2.946, 5.51, 22.555], [8.708, 7.276, 18.203], [6.172, 4.134, 19.056], [9.567, 2.011, 24.035], [9.569, 9.007, 24.036], [3.444, 3.985, 17.944], [1.831, 0.26, 22.27], [7.082, 3.762, 22.27], [1.509, 9.011, 24.082], [5.375, 3.484, 16.925], [10.863, 0.26, 23.662], [0.895, 0.762, 18.996], [3.135, 9.228, 20.368], [2.947, 9.01, 22.556], [4.735, 2.021, 18.375], [9.568, 5.512, 24.037], [10.861, 8.819, 19.693], [9.783, 3.976, 19.876], [8.805, 4.22, 18.247], [7.016, 2.281, 17.065], [8.382, 5.563, 20.396], [8.511, 0.233, 18.414], [2.145, 5.347, 18.789], [7.019, 1.652, 18.963], [9.61, 7.254, 22.078], [4.317, 9.008, 24.028], [9.611, 0.255, 22.079], [1.509, 2.011, 24.083], [7.234, 8.859, 18.296], [6.116, 7.262, 18.664], [2.027, 9.058, 18.605], [7.083, 0.262, 22.27], [4.358, 3.757, 22.072], [1.83, 3.76, 22.267], [5.611, 7.26, 23.657], [6.387, 5.207, 16.596], [8.199, 9.011, 22.563], [2.945, 2.011, 22.555], [8.419, 8.971, 20.412], [6.757, 2.01, 24.083], [2.427, 7.16, 18.096], [0.958, 3.477, 18.731], [8.726, 2.07, 20.252], [5.61, 0.259, 23.656], [10.863, 3.759, 23.661], [2.388, 1.948, 18.214], [6.102, 10.3, 19.168], [1.832, 7.259, 22.269], [7.084, 7.262, 22.272], [4.557, 3.526, 20.02], [5.611, 3.76, 23.656], [6.757, 5.51, 24.084], [10.945, 5.737, 19.855], [7.255, 5.68, 18.349], [5.143, 3.03, 15.103], [8.197, 2.011, 22.562], [4.316, 2.008, 24.026], [4.318, 5.511, 24.027], [1.51, 5.509, 24.082], [10.863, 7.259, 23.661], [1.334, 9.373, 16.658], [9.608, 7.274, 20.013], [4.36, 7.256, 22.07], [6.849, 9.116, 16.475], [3.249, 5.186, 20.36], [9.608, 3.758, 22.079], [8.198, 5.511, 22.564], [6.757, 9.012, 24.083], [4.379, 0.329, 19.976], [10.134, 0.472, 15.243], [1.873, 10.334, 14.184], [4.509, 7.64, 15.988], [3.086, 2.019, 20.331], [9.754, 2.838, 16.343], [2.857, 2.727, 13.883], [1.18, 4.212, 15.324], [4.107, 3.344, 10.535], [9.367, 8.083, 15.48], [6.488, 1.727, 10.753], [3.3, 0.066, 18.22], [6.545, 0.626, 14.848], [6.992, 4.641, 13.925], [5.798, 1.962, 20.59], [10.028, 0.323, 12.606]]}, "run_times": ["melt and quench of 2 cells with the learned potential PET-MAD, 64 runs (158 atoms): 2,030 to 7,822 s each on 4 vCPUs (AMD EPYC, Intel Xeon).", "r²SCAN relaxation, 126 runs (158 atoms): 132 to 1,208 s each on 16 vCPUs (AMD EPYC, Intel Xeon).", "HSE06 single point, 4 runs (158 atoms): 403 to 913 s each on 16 vCPUs (AMD EPYC, Intel Xeon)."]}